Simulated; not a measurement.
{"formula": "NiInF6", "space_group": "P-1", "property": "band gap and magnetic moments under pressure", "method": {"name": "r²SCAN+U (U = 2.4 eV on Ni), from cells of slightly less and more volume with the shape and atoms relaxed, at 0 K", "program": "dft", "known_error": "In our tests of r²SCAN on nine mostly stiff crystals without moments, the gap's dE/d ln V was on average 1.0 eV from the measured one and its dE/dP 7 meV per GPa, though a soft crystal's error per GPa can be many times that, and those tests say nothing of a magnet's slopes."}, "notes": ["The remaining notes are on the crystal's structure and ground state.", "In our tests on five chlorides and bromides, the gap in r²SCAN with a U was up to 1.5 eV too narrow. We have tested no fluoride, whose gap may be several eV too narrow.", "r²SCAN+U can choose the wrong magnetic order, or give one to a crystal that really has none.", "With a U, an order of the d orbitals can distort a crystal far more than it really does."], "caution": "Some of these results are doubtful; see the notes after them.", "structure": {"cell": {"a": 4.911, "b": 4.969, "c": 5.35, "alpha": 64.76, "beta": 62.79, "gamma": 62.14}, "sites": [["Ni", "1a", 0, 0, 0], ["In", "1h", 0.5, 0.5, 0.5], ["F", "2i", 0.0807, 0.7732, 0.7678], ["F", "2i", 0.2385, 0.6139, 0.2445], ["F", "2i", 0.372, 0.0893, 0.765]], "relaxed_in": "r²SCAN+U (U = 2.4 eV on Ni)", "starting_structure": "a calculated one, made by putting other elements into a structure from the Materials Project or the Crystallography Open Database and relaxing it with the learned potential PET-OMat"}, "values": {"gap_slope_with_pressure_meV_per_GPa": 13.9, "gap_slope_with_log_volume_eV": -0.48, "least_direct_gap_slope_with_log_volume_eV": 0.01, "log_moment_slope_with_log_volume": 0.23, "hydrostatic_bulk_modulus_GPa": 34.6}, "ground_state": {"method": "r²SCAN+U", "program": "dft", "energy_above_hull_meV_per_atom": 23, "band_gap_eV": 1.04, "magnetic_order": "ferromagnetic", "kind_of_order_is_decided_in_this_method": false}, "notes_on_the_results": {"notes": ["With 2% less and more volume (steps of 0.02 in ln V), and the shape and atoms relaxed, in the same magnetic order, the pressure changes by +0.76 and −0.62 GPa, which is a bulk modulus of 34.6 GPa. Each 1% of volume changes a by 0.56%, b by 0.46% and c by 0.14%, and the angles too.", "The r²SCAN+U gap changes by +10 meV when squeezed and by −9 meV when stretched, so dE/d ln V is −0.48 eV and dE/dP is 13.9 meV per GPa.", "The least direct gap changes by +1 meV when squeezed and by +1 meV when stretched, so its dE/d ln V is 0.01 eV and its dE/dP is −0.4 meV per GPa. The two sides differ, so that slope is rough.", "The integral of the spin density's size, which is 0.16 μB per atom, changes by −0.46% when squeezed and by +0.46% when stretched, so d ln m/d ln V is 0.23. The net moment doesn't change.", "A slope of under 1 eV in the volume is within the method's error, so even its sign is unsure.", "The remaining notes are on the crystal's structure and ground state.", "The crystal's relaxation began in space group R-3 with 8 atoms in the primitive cell, and didn't keep that symmetry.", "The magnetic order is undecided, since the lowest states are too close to rank with confidence.", "The gap depends on the order: in r²SCAN+U and on the same k-points, another state, with opposed spins and no net moment, has a gap that is 0.15 eV wider."]}, "run_times": {"this_property": ["r²SCAN+U relaxation in a fixed cell, 11 runs (8 atoms, 448 k-points, spin-polarised): from 23 s (1 step) to 59 s (6 steps) on 16 vCPUs (AMD EPYC), summing to 8.0 min.", "r²SCAN+U single point with band energies, 3 runs (8 atoms, 448 k-points, bands at 156 k-points, spin-polarised): 17 to 20 s each on 16 vCPUs (AMD EPYC), summing to 56 s.", "Together these used 2.4 vCPU-hours."]}}